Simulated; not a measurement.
{"formula": "C15H8N2OS", "space_group": "P2_1", "property": "orbital make-up of the electronic states", "method": {"name": "r²SCAN+rVV10, with Löwdin's projections of the states", "program": "our DFT code", "known_error": "In our tests on 61 crystals, our DFT code and VASP agreed within 0.05 eV on a centre and 1 point on a share nine times in ten, but another choice of orbitals often changes a share by 10 to 60% of itself, and typically moves a centre by 0.1 eV, or by 0.3 for an early metal's d and 0.7 for a metal's p."}, "notes": ["Our DFT code projects the states on free atoms' orbitals, made orthogonal by Löwdin's method, and our own script averages over energy, so counts and shares are approximate.", "A shell's centre is the mean energy of the middle 80% of its filled states, over all its element's atoms, and its marks are the means around their 10% and 90% points. Its count includes its share of the bonds, so a formally empty shell has one too.", "What a shell has below the lowest energy that is counted, as in the 2s bands of N, O and F, is left out, so its count can be short.", "Energies are from the valence-band top, and states are counted down to −12 eV. A shell may have gaps between its marks, so its centre is a mean and needn't be a level. Weight in a distant band can pull a mark far out, and the centre too.", "The shares of the highest filled and the lowest empty state are means over any states that are degenerate with them. Those within 0.3 eV can differ, since a flatter band nearby can outweigh that state.", "The rest of the states lies in shells that aren't named, such as most elements' outer s, or in no orbital, as between the atoms."], "caution": "The crystal's structure or ground state is in some doubt; see the notes after the results.", "structure": {"cell": {"a": 11.718, "b": 3.727, "c": 13.977, "beta": 106.89}, "sites": [["C", "2a", 0.0986, 0, 0.3494], ["C", "2a", 0.1075, 0.0498, 0.4491], ["C", "2a", 0.14, 0.6111, 0.0411], ["C", "2a", 0.1435, 0.688, 0.8689], ["C", "2a", 0.1886, 0.1195, 0.3091], ["C", "2a", 0.2008, 0.5788, 0.9669], ["C", "2a", 0.2031, 0.6634, 0.7969], ["C", "2a", 0.2094, 0.2192, 0.5104], ["C", "2a", 0.2902, 0.2866, 0.3679], ["C", "2a", 0.3008, 0.3319, 0.4691], ["C", "2a", 0.3178, 0.4459, 0.9934], ["C", "2a", 0.3204, 0.5382, 0.8231], ["C", "2a", 0.3354, 0.4366, 0.6465], ["C", "2a", 0.3771, 0.4312, 0.9212], ["C", "2a", 0.3921, 0.5389, 0.7513], ["H", "2a", 0.022, 0.8612, 0.3013], ["H", "2a", 0.0389, 0.9565, 0.4809], ["H", "2a", 0.0537, 0.7942, 0.851], ["H", "2a", 0.1605, 0.7529, 0.7212], ["H", "2a", 0.1782, 0.0763, 0.2306], ["H", "2a", 0.3588, 0.3778, 0.3358], ["H", "2a", 0.3612, 0.3598, 0.0695], ["H", "2a", 0.4682, 0.3352, 0.9396], ["O", "2a", 0.4979, 0.6228, 0.7781], ["N", "2a", 0.091, 0.6425, 0.1015], ["N", "2a", 0.2312, 0.2855, 0.6105], ["S", "2a", 0.4171, 0.5106, 0.562]], "relaxed_in": "r²SCAN+rVV10", "starting_structure": "a measured one from the Crystallography Open Database"}, "values": {"filled_shells": {"C 2p": {"electrons_per_atom": 2.7, "centre_eV": -4.89, "lower_mark_eV": -9.5, "upper_mark_eV": -1.1}, "H 1s": {"electrons_per_atom": 0.7, "centre_eV": -5.81, "lower_mark_eV": -9.8, "upper_mark_eV": -3.2}, "O 2p": {"electrons_per_atom": 4.5, "centre_eV": -3.66, "lower_mark_eV": -6.8, "upper_mark_eV": -0.9}, "N 2p": {"electrons_per_atom": 3.5, "centre_eV": -3.48, "lower_mark_eV": -7.4, "upper_mark_eV": -1.4}, "S 3p": {"electrons_per_atom": 3.8, "centre_eV": -3.53, "lower_mark_eV": -7.5, "upper_mark_eV": -0.7}}, "shares_within_0.3_eV_of_the_valence_band_top_percent": {"C 2p": 74, "S 3p": 18, "N 2p": 7, "O 2p": 1, "the rest": 1}, "shares_within_0.3_eV_of_the_conduction_band_bottom_percent": {"C 2p": 57, "O 2p": 18, "N 2p": 15, "S 3p": 6, "the rest": 3}, "shares_of_the_highest_filled_state_percent": {"C 2p": 72, "S 3p": 20, "N 2p": 7, "O 2p": 1, "the rest": 1}, "shares_of_the_lowest_empty_state_percent": {"C 2p": 57, "O 2p": 19, "N 2p": 15, "S 3p": 5, "the rest": 4}}, "ground_state": {"method": "r²SCAN+rVV10", "program": "our DFT code", "energy_above_hull_meV_per_atom": 273, "magnetic_order": "none"}, "notes_on_the_results": {"notes": ["The remaining notes are on the crystal's structure and ground state.", "In our tests on crystals of molecules, so narrow a gap in r²SCAN+rVV10 was typically 25 to 40% narrower than HSE06's, which may itself be too narrow."]}, "run_times": {"this_property": ["Our DFT code, r²SCAN+rVV10 single point with density of states (54 atoms, 63 k-points, 375-point k-mesh for the density of states): 5.4 min on 16 vCPUs (Intel Xeon)."]}}